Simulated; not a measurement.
{"material": "amorphous SiO₂/largely crystalline HfO₂ with an oxide layer of 75% Zr and 25% Hg", "family": "dipole layers between amorphous silica and largely crystalline hafnia", "design": {"dopant": "Zr", "codopant": "Hg", "share": 25}, "added_cations_1e14_per_cm2": {"Hg": 1.81, "Zr": 5.44}, "method": "Learned potentials made this structure. NEP89 quenched the two films, and PET-MAD relaxed them, and then, with every mass set to 25 u, melted the middle of the stack at 5000 K, held it at 3200 K for 4.5 ps, cooled it to 1400 K in 9 ps and then to 100 K, and relaxed it. r²SCAN at 500 eV (PAW, Γ point, dipole correction) then relaxed it for up to 12 steps, towards 0.12 eV/Å. Atoms tagged 0 stayed where the potentials put them, and those tagged 2 moved as one body. The undoped stacks' and crystalline oxides' values were calculated beforehand in the DFT code, with the same PAW files. A threshold shift is the vacuum step of a blank, which is the same stack with a layer of HfO₂, less this stack's.", "check_against_measurements": "This method missed its check: for six elements, differences between mean shifts were 0.32 V off, where 0.25 was allowed and predicting no change gives 0.44. That supports a large change's direction, and not its size. The other quantities are unchecked. No measured shift was compared for Hg. No measured shift was compared for Zr.", "limits": "There is no silicon channel, gate metal or fixed charge, and the layer was put at the interface by hand. The potentials have no explicit long-range electrostatics. PET-MAD's energies favour large dipoles more than r²SCAN's do, so it probably exaggerates differences between layers. The slab's free faces can set its gap. The melt's height is fixed by an assumed volume for each oxide, which the added thickness mostly repeats.", "note": "This is one small glass. Its step scatters from glass to glass by 0.6 to 1.2 V, depending on the layer, so only the mean of many is a prediction. A state's shares are as the DFT code divides it among the atoms, and another division would give other shares.", "zero_of_the_shifts": "The blank only adds HfO₂ to HfO₂, which should shift nothing, yet its vacuum step lies 0.26 ± 0.05 V from that of the stack with no layer, for an unknown cause. So the zero of these shifts is unsure by about that much, and those from the blank were mostly more negative than the measured ones.", "threshold_shift_of_all_cells_V": {"mean": -0.465, "standard_error": 0.078, "cells": 104, "mean_from_the_stack_with_no_layer": -0.166}, "r2SCAN": {"vacuum_step_hafnia_less_silica_eV": -1.338, "slab_gap_eV": 2.943, "highest_filled_state_shares": {"Si": 0.03, "O": 0.95, "Hf": 0.01, "Zr": 0.01, "Hg": 0.01}, "lowest_empty_state_shares": {"Si": 0.0, "O": 0.5, "Hf": 0.03, "Zr": 0.06, "Hg": 0.4}, "threshold_shift_V": -0.035, "largest_force_left_eV_per_angstrom": 1.201, "dopants": {"Hg": {"effective_coordination_number": 2.33, "oxygen_bond_angstrom": 2.079, "share_of_its_oxygens_on_Si": 0.0, "share_of_its_oxygens_on_Hf": 0.75}, "Zr": {"effective_coordination_number": 5.11, "oxygen_bond_angstrom": 2.062, "share_of_its_oxygens_on_Si": 0.36, "share_of_its_oxygens_on_Hf": 0.6}}, "Si_O_Si_bridges": 42, "oxygens_on_one_Si": 12, "O_O_bonds": 0}, "structure_from_the_learned_potentials": {"cell_angstrom": [10.5, 10.5, 29.0], "elements": "Si Si Si O Si O Si O O O O Si Si Si Si O O Si O Si Si O O Si O Si O O Si O O Si O Si O Si Si O Si Si Si O O O O O O O O Si O O O O Si O O O O O O O O O O O O O O O O O O Hf Hf O O O O O O O O O Hf O O O O O O O O Hf O O O Hf O Hf O O Hf O Hf Hf Hf O O O Hf O O Hf Hf O O Hf O O Hf Hf O O O Hf Hf O O Hf Hf O Hf O O O O Hf Hf O O Hf O O O Zr O O O O O Zr Hg O Zr Zr O Zr Hg O Zr O O O O O", "tags": "1011110001110111010111011010011010000100011100000101010010010000010101112111121121112221222121112212112211222222221122221121211112112121121212211111111111111111111111", "positions_angstrom": [[3.394, 7.105, 11.172], [4.583, 10.281, 6.1], [5.932, 5.51, 11.651], [9.698, 10.369, 11.756], [7.344, 7.52, 10.488], [8.72, 6.75, 10.125], [7.96, 3.932, 8.486], [3.571, 0.845, 5.342], [2.392, 4.998, 7.604], [4.147, 0.159, 12.209], [6.056, 7.054, 9.593], [1.164, 1.496, 14.517], [2.43, 1.911, 5.859], [3.226, 10.06, 11.068], [4.894, 3.059, 10.459], [3.063, 0.604, 9.818], [4.439, 0.126, 7.703], [3.194, 3.197, 13.054], [9.932, 1.533, 7.358], [8.405, 3.906, 11.784], [8.257, 10.443, 11.003], [4.507, 6.201, 12.022], [4.771, 2.489, 8.88], [0.301, 9.161, 11.637], [5.485, 4.574, 10.375], [3.667, 1.329, 8.504], [3.076, 6.367, 9.744], [2.744, 3.464, 5.431], [8.448, 7.494, 6.657], [8.81, 2.408, 12.136], [1.752, 9.872, 11.751], [3.612, 7.319, 6.387], [2.42, 4.457, 13.716], [7.721, 10.218, 5.918], [0.664, 5.128, 5.738], [2.115, 6.365, 8.435], [6.062, 6.389, 8.125], [7.424, 0.189, 12.368], [2.249, 4.91, 5.979], [8.604, 1.15, 8.212], [9.87, 1.815, 5.754], [3.534, 3.204, 11.434], [6.893, 6.858, 11.872], [0.127, 8.586, 10.131], [9.361, 3.34, 5.417], [0.924, 1.578, 5.29], [7.606, 2.42, 8.027], [9.434, 7.773, 7.934], [8.337, 8.736, 5.616], [10.002, 7.328, 9.346], [4.711, 6.505, 7.265], [10.392, 2.576, 14.421], [7.852, 10.403, 7.531], [7.61, 9.094, 10.392], [9.651, 4.77, 6.16], [9.295, 4.494, 7.733], [0.632, 6.249, 9.047], [6.132, 10.405, 5.573], [3.072, 6.178, 5.331], [5.9, 2.053, 11.176], [4.128, 8.732, 5.801], [7.008, 7.414, 7.35], [8.808, 6.131, 5.826], [6.715, 4.896, 8.115], [2.352, 7.602, 7.396], [2.224, 7.322, 12.199], [8.712, 0.802, 5.175], [3.853, 8.615, 10.657], [2.51, 1.845, 7.486], [8.663, 0.884, 9.774], [6.919, 4.447, 12.45], [9.513, 4.803, 12.617], [8.651, 1.648, 23.752], [8.668, 7.046, 19.66], [5.747, 1.812, 18.629], [4.498, 5.16, 20.124], [2.123, 8.441, 19.132], [8.621, 3.399, 21.797], [9.922, 3.301, 18.004], [1.64, 1.43, 16.052], [0.967, 8.634, 23.825], [4.606, 4.833, 15.92], [4.497, 6.819, 17.957], [9.489, 5.138, 19.998], [4.776, 5.136, 22.282], [8.655, 8.64, 23.761], [8.618, 10.387, 21.805], [9.853, 7.02, 18.009], [5.896, 3.39, 21.985], [3.406, 1.641, 23.764], [8.624, 6.898, 21.796], [8.48, 0.2, 15.407], [0.651, 6.892, 21.996], [3.198, 3.468, 19.71], [0.408, 0.176, 14.018], [1.346, 8.95, 15.924], [3.407, 8.631, 23.752], [7.365, 6.889, 23.378], [9.902, 1.67, 20.212], [10.031, 5.144, 22.283], [1.918, 5.062, 19.295], [1.841, 6.611, 17.23], [7.36, 3.394, 23.378], [3.372, 6.87, 21.804], [5.671, 5.068, 18.004], [8.974, 10.371, 19.705], [10.031, 8.639, 22.294], [3.366, 10.393, 21.807], [3.367, 3.38, 21.798], [3.405, 5.127, 23.758], [10.032, 1.642, 22.29], [0.964, 1.642, 23.82], [0.962, 5.142, 23.816], [7.363, 10.391, 23.386], [3.232, 6.877, 19.589], [5.588, 10.201, 14.47], [0.644, 3.392, 21.999], [2.116, 10.388, 23.395], [6.216, 8.637, 23.809], [0.645, 10.389, 22.012], [6.059, 3.41, 15.303], [9.004, 1.063, 13.664], [6.21, 5.14, 23.807], [10.307, 10.4, 18.119], [8.652, 5.148, 23.748], [0.395, 5.208, 17.666], [0.643, 1.706, 17.711], [5.565, 10.358, 18.028], [6.812, 3.672, 19.112], [2.115, 6.884, 23.388], [5.862, 8.396, 18.51], [6.943, 6.501, 18.837], [4.775, 1.641, 22.287], [7.177, 2.148, 14.204], [6.213, 1.647, 23.811], [7.683, 1.32, 19.074], [4.668, 8.306, 20.151], [4.783, 8.635, 22.285], [8.664, 3.246, 19.639], [5.89, 10.391, 22.001], [7.58, 8.901, 19.46], [2.115, 3.388, 23.386], [5.897, 6.886, 21.987], [4.582, 1.838, 20.206], [4.646, 2.886, 13.778], [5.679, 1.129, 12.977], [1.094, 6.475, 14.58], [9.607, 5.292, 15.86], [2.282, 1.905, 13.428], [7.013, 4.566, 16.581], [9.955, 8.61, 20.203], [0.179, 4.701, 14.265], [7.936, 6.487, 15.247], [10.425, 8.235, 12.872], [1.624, 8.277, 14.009], [6.652, 10.415, 16.055], [6.727, 8.482, 16.66], [2.862, 5.774, 15.616], [5.643, 7.504, 14.564], [4.427, 3.416, 18.141], [0.822, 8.489, 17.704], [3.49, 7.501, 14.732], [8.28, 4.017, 10.118], [5.929, 1.911, 16.553], [1.41, 4.288, 16.227], [1.987, 2.084, 18.964]]}, "structure_after_r2SCAN": {"cell_angstrom": [10.5, 10.5, 29.0], "elements": "Si Si Si O Si O Si O O O O Si Si Si Si O O Si O Si Si O O Si O Si O O Si O O Si O Si O Si Si O Si Si Si O O O O O O O O Si O O O O Si O O O O O O O O O O O O O O O O O O Hf Hf O O O O O O O O O Hf O O O O O O O O Hf O O O Hf O Hf O O Hf O Hf Hf Hf O O O Hf O O Hf Hf O O Hf O O Hf Hf O O O Hf Hf O O Hf Hf O Hf O O O O Hf Hf O O Hf O O O Zr O O O O O Zr Hg O Zr Zr O Zr Hg O Zr O O O O O", "tags": "1011110001110111010111011010011010000100011100000101010010010000010101112111121121112221222121112212112211222222221122221121211112112121121212211111111111111111111111", "positions_angstrom": [[3.407, 7.066, 11.156], [4.583, 10.281, 6.1], [5.936, 5.47, 11.721], [9.739, 10.338, 11.674], [7.373, 7.436, 10.496], [8.747, 6.678, 10.123], [7.96, 3.932, 8.486], [3.571, 0.845, 5.342], [2.392, 4.998, 7.604], [4.158, 0.083, 12.182], [6.072, 7.014, 9.614], [1.282, 1.396, 14.472], [2.43, 1.911, 5.859], [3.242, 10.009, 11.016], [4.929, 3.038, 10.431], [3.076, 0.586, 9.81], [4.439, 0.126, 7.703], [3.244, 3.127, 12.973], [9.932, 1.533, 7.358], [8.39, 3.862, 11.791], [8.272, 10.37, 10.954], [4.515, 6.183, 12.04], [4.771, 2.489, 8.88], [0.329, 9.112, 11.56], [5.553, 4.538, 10.44], [3.667, 1.329, 8.504], [3.094, 6.327, 9.736], [2.744, 3.464, 5.431], [8.448, 7.494, 6.657], [8.766, 2.359, 12.149], [1.765, 9.832, 11.676], [3.612, 7.319, 6.387], [2.46, 4.378, 13.643], [7.721, 10.218, 5.918], [0.664, 5.128, 5.738], [2.115, 6.365, 8.435], [6.062, 6.389, 8.125], [7.46, 0.068, 12.334], [2.249, 4.91, 5.979], [8.604, 1.15, 8.212], [9.87, 1.815, 5.754], [3.544, 3.162, 11.36], [6.946, 6.77, 11.897], [0.14, 8.553, 10.067], [9.361, 3.34, 5.417], [0.924, 1.578, 5.29], [7.606, 2.42, 8.027], [9.434, 7.773, 7.934], [8.337, 8.736, 5.616], [10.002, 7.278, 9.32], [4.711, 6.505, 7.265], [10.49, 2.459, 14.351], [7.852, 10.403, 7.531], [7.661, 9.006, 10.366], [9.651, 4.77, 6.16], [9.295, 4.494, 7.733], [0.639, 6.207, 9.048], [6.132, 10.405, 5.573], [3.072, 6.178, 5.331], [5.942, 2.017, 11.128], [4.128, 8.732, 5.801], [7.008, 7.414, 7.35], [8.808, 6.131, 5.826], [6.715, 4.896, 8.115], [2.352, 7.602, 7.396], [2.197, 7.293, 12.142], [8.712, 0.802, 5.175], [3.878, 8.565, 10.634], [2.51, 1.845, 7.486], [8.643, 0.864, 9.77], [6.892, 4.38, 12.6], [9.5, 4.754, 12.609], [8.882, 1.573, 23.582], [8.83, 6.984, 19.533], [5.953, 1.794, 18.468], [4.739, 5.122, 19.92], [2.349, 8.38, 19.06], [8.852, 3.324, 21.627], [10.102, 3.212, 17.879], [1.774, 1.337, 15.993], [1.197, 8.559, 23.655], [4.652, 4.707, 15.754], [4.695, 6.81, 17.762], [9.688, 5.072, 19.768], [5.006, 5.061, 22.112], [8.886, 8.566, 23.591], [8.849, 10.313, 21.635], [10.044, 6.939, 17.894], [6.126, 3.315, 21.815], [3.636, 1.566, 23.594], [8.855, 6.824, 21.626], [8.724, -0.05, 15.253], [0.882, 6.818, 21.826], [3.406, 3.391, 19.592], [0.567, 0.064, 13.93], [1.585, 8.897, 15.879], [3.638, 8.557, 23.582], [7.596, 6.815, 23.208], [10.117, 1.585, 20.013], [10.262, 5.07, 22.113], [2.094, 4.993, 19.25], [2.04, 6.503, 17.197], [7.59, 3.319, 23.208], [3.603, 6.795, 21.634], [5.809, 5.017, 17.84], [9.145, 10.302, 19.557], [10.262, 8.564, 22.125], [3.596, 10.318, 21.637], [3.597, 3.306, 21.628], [3.636, 5.052, 23.588], [10.263, 1.567, 22.12], [1.195, 1.568, 23.65], [1.193, 5.067, 23.646], [7.594, 10.317, 23.216], [3.426, 6.786, 19.433], [5.552, 10.206, 14.472], [0.874, 3.317, 21.829], [2.347, 10.313, 23.225], [6.447, 8.562, 23.639], [0.875, 10.314, 21.842], [6.188, 3.507, 15.019], [9.149, 0.948, 13.541], [6.441, 5.066, 23.637], [10.487, 10.275, 17.995], [8.883, 5.074, 23.578], [0.589, 5.116, 17.71], [0.798, 1.588, 17.669], [5.886, 10.306, 17.69], [7.031, 3.633, 18.851], [2.346, 6.809, 23.218], [6.043, 8.362, 18.355], [7.15, 6.497, 18.548], [5.005, 1.566, 22.118], [7.228, 1.818, 14.262], [6.443, 1.572, 23.641], [7.872, 1.272, 18.918], [4.937, 8.253, 19.94], [5.014, 8.561, 22.115], [8.849, 3.157, 19.492], [6.121, 10.316, 21.831], [7.757, 8.834, 19.248], [2.346, 3.313, 23.216], [6.128, 6.811, 21.817], [4.795, 1.762, 20.025], [4.732, 2.835, 13.642], [5.72, 1.032, 12.845], [1.091, 6.392, 14.536], [9.674, 5.234, 15.821], [2.38, 1.826, 13.376], [7.082, 4.725, 16.257], [10.129, 8.525, 20.017], [0.208, 4.609, 14.209], [8.409, 6.836, 15.866], [10.386, 8.208, 12.798], [1.547, 8.22, 13.944], [6.859, 10.76, 15.797], [6.981, 8.364, 16.183], [2.886, 5.599, 15.512], [5.241, 7.846, 15.106], [4.586, 3.377, 18.006], [1.03, 8.407, 17.646], [3.444, 7.351, 14.545], [8.246, 4.002, 10.145], [6.086, 2.102, 16.436], [1.478, 4.209, 16.151], [2.184, 2.056, 18.839]]}, "run_times": ["melt and quench of 2 cells with the learned potential PET-MAD, 64 runs (166 atoms): 2,075 to 6,027 s each on 4 vCPUs (AMD EPYC, Intel Xeon).", "r²SCAN relaxation, 120 runs (166 atoms): 161 to 1,134 s each on 16 vCPUs (AMD EPYC, Intel Xeon).", "HSE06 single point, 3 runs (166 atoms): 475 to 554 s each on 16 vCPUs (AMD EPYC)."]}